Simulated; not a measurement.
{"formula": "CuZn2AlTe4", "space_group": "I-42m", "property": "Seebeck coefficient against doping and temperature", "of": {"carriers": "electrons"}, "method": {"name": "Boltzmann equation at a constant relaxation time, on r²SCAN's bands with spin–orbit coupling and without rVV10", "program": "The DFT code and BoltzTraP2 26.3.1"}, "notes": ["BoltzTraP2 interpolated the bands from 170 k-points that symmetry leaves distinct, and misses further points near the edges by about 2 meV.", "Each mass is that of one parabolic band with as many electrons and the same conductivity or Seebeck coefficient.", "The values without an axis are for grains of all orientations side by side.", "While one sign of carrier conducts, the coefficient depends on how the relaxation time changes with energy, and not on its length. The second set of values has scattering in proportion to the density of states, which in doped crystals missed measurements by more, nearly always falling short, and sometimes had the wrong sign.", "Doping only moves the Fermi level in the static crystal's bands, which is crude at 10²¹ per cm³. Phonon drag and polarons are left out, and whether the crystal can be so doped or so heated isn't calculated.", "The remaining notes are on the crystal's structure and ground state.", "r²SCAN+rVV10 puts Cu's and Ag's filled d levels too high, so such a compound's gap is typically 0.6 to 1.1 eV too narrow, and can close.", "With spin–orbit coupling a gap in r²SCAN+rVV10 is usually too narrow, so it needn't be nearer the real one than the gap without."], "caution": "Some of these results are doubtful; see the notes after them.", "structure": {"cell": {"a": 6.049, "c": 12.053}, "sites": [["Cu", "2a", 0, 0, 0], ["Zn", "4d", 0, 0.5, 0.25], ["Al", "2b", 0, 0, 0.5], ["Te", "8i", 0.2457, 0.2457, 0.1226]], "relaxed_in": "r²SCAN+rVV10", "starting_structure": "a calculated one from the Alexandria database"}, "values": {"net_doping_per_cm3": [1e+18, 1e+19, 1e+20, 1e+21], "seebeck_coefficient_microvolt_per_K": {"300 K": [-272, -146, -73, -49], "600 K": [-450, -274, -155, -91], "900 K": [-576, -386, -230, -125]}, "seebeck_coefficient_with_scattering_by_density_of_states_microvolt_per_K": {"300 K": [-179, -25, -15, -4], "600 K": [-296, -118, -27, -3], "900 K": [-393, -203, -61, -7]}, "seebeck_coefficient_by_axis_microvolt_per_K": {"a": {"300 K": [-272, -147, -76, -49], "600 K": [-453, -278, -158, -92], "900 K": [-581, -390, -233, -127]}, "c": {"300 K": [-270, -144, -67, -49], "600 K": [-442, -266, -148, -89], "900 K": [-567, -376, -223, -120]}}, "conductivity_over_relaxation_time_1e18_per_ohm_m_s": {"300 K": [0.19, 1.6, 11, 73], "600 K": [0.14, 1.3, 10, 70], "900 K": [0.1, 1.0, 8.9, 65]}, "conductivity_over_relaxation_time_by_axis_1e18_per_ohm_m_s": {"a": {"300 K": [0.19, 1.6, 12, 79], "600 K": [0.14, 1.3, 11, 75], "900 K": [0.11, 1.1, 9.6, 70]}, "c": {"300 K": [0.18, 1.5, 9.7, 62], "600 K": [0.13, 1.2, 8.8, 58], "900 K": [0.093, 0.9, 7.7, 53]}}, "undoped_seebeck_coefficient_microvolt_per_K": {"900 K": -433}, "undoped_seebeck_coefficient_with_scattering_by_density_of_states_microvolt_per_K": {"900 K": -754}, "undoped_seebeck_coefficient_by_axis_microvolt_per_K": {"a": {"900 K": -465}, "c": {"900 K": -361}}, "undoped_conductivity_over_relaxation_time_1e18_per_ohm_m_s": {"900 K": 0.00036}, "undoped_conductivity_over_relaxation_time_by_axis_1e18_per_ohm_m_s": {"a": {"900 K": 0.00038}, "c": {"900 K": 0.00034}}, "undoped_carriers_of_each_sign_per_cm3": {"900 K": 2400000000000000.0}, "fermi_level_above_the_conduction_band_bottom_eV": {"300 K": [0.0, 0.09, 0.23, 0.45], "600 K": [-0.1, 0.03, 0.19, 0.43], "900 K": [-0.25, -0.07, 0.14, 0.4]}, "conductivity_mass_in_electron_masses": {"300 K": [0.15, 0.18, 0.26, 0.39], "600 K": [0.21, 0.22, 0.28, 0.4], "900 K": [0.27, 0.28, 0.32, 0.44]}, "seebeck_mass_in_electron_masses": {"300 K": [0.17, 0.27, 0.54, 1.7], "600 K": [0.36, 0.41, 0.69, 1.6], "900 K": [0.63, 0.67, 0.89, 1.6]}, "highest_power_factor_over_relaxation_time_1e10_W_per_m_K2_s": {"300 K": 18, "600 K": 58, "900 K": 100}, "doping_at_that_power_factor_per_cm3": {"300 K": 1e+21, "600 K": 1e+21, "900 K": 1e+21}, "seebeck_coefficient_at_that_power_factor_microvolt_per_K": {"300 K": -49, "600 K": -91, "900 K": -125}, "with_a_coefficient_of_at_least_100_microvolt_per_K": {"highest_power_factor_over_relaxation_time_1e10_W_per_m_K2_s": {"300 K": 5.0, "600 K": 55}, "doping_at_that_power_factor_per_cm3": {"300 K": 4e+19, "600 K": 7e+20}, "seebeck_coefficient_at_that_power_factor_microvolt_per_K": {"300 K": -101, "600 K": -101}}, "gap_of_these_bands_eV": 1.54}, "ground_state": {"method": "r²SCAN+rVV10", "program": "dft", "energy_above_hull_meV_per_atom": 0, "magnetic_order": "none"}, "notes_on_the_results": {"notes": ["The bands have a gap of 1.54 eV, against a gap of 1.72 eV without spin–orbit coupling.", "Within 0.3 eV of their bottom, the conduction bands have minima at Γ (one valley) and at the zone-boundary point k = (0.5, 0.5, 0) (2 valleys, 0.10 eV higher). Here k is in the reciprocal axes of the conventional cell. Valleys with a barrier of under 15 meV between them count as one.", "The undoped values hang on the gap, and the coefficient above all on the assumption that electrons and holes have the same relaxation time. At 900 K they hold only for a perfect crystal, since a real one's defects can outnumber so few carriers. At 900 K the coefficient can be tens of μV/K off, since the sums count no state over 18 kT from the Fermi level. At 300 and 600 K the gap is too wide for the sums to give them.", "The highest power factor is sought among the dopings of 10¹⁷ to 10²¹ per cm³ that give the coefficient the carriers' own sign, and leave the Fermi level within 0.5 eV of the gap. At 300, 600 and 900 K it is still rising at one of those limits. At 300 and 600 K its coefficient is under 100 μV/K in size, so the carriers' own conduction of heat would leave a poor thermoelectric."], "on_the_method": {"known_error": "In our only tests with gaps over 1 eV in r²SCAN, on three oxides and TiCoSb, whose gaps reach 2.2 eV, it fell short of all 14 measured coefficients, typically by a third."}}, "run_times": {"this_property": ["r²SCAN single point, 2 runs (8 atoms): 7 s (75 k-points) and 10 s (200 k-points) on 4 vCPUs (AMD EPYC).", "r²SCAN single point with band energies, 2 runs (8 atoms, 75 k-points): 7 s (bands at 13 k-points) and 11 s (bands at 49 k-points) on 4 vCPUs (AMD EPYC).", "r²SCAN+SOC single point with band energies, 4 runs (8 atoms, 75 k-points): from 13 s (bands at 15 k-points) to 41 s (bands at 100 k-points) on 16 vCPUs (AMD EPYC), summing to 1.7 min.", "BoltzTraP2, band interpolation and Boltzmann transport (8 atoms, 18 bands, 170 irreducible k-points): 12 s on 4 vCPUs (AMD EPYC).", "BoltzTraP2, band interpolation and search for valleys (8 atoms, 18 bands, 170 irreducible k-points): 10 s on 4 vCPUs (AMD EPYC).", "Together these used 30 vCPU-minutes."]}}